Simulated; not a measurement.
{"reaction": "MoCl5(NH3) → MoCl5 + NH3", "what": "Loss of NH3 from amminepentachloromolybdenum as a neutral molecule, in the gas", "ligands": {"NH3": "ammine"}, "about": "Each species is calculated as one uncharged molecule in vacuum, in its lowest form found, whatever its form in a real solid, liquid or vapour. Molecules are chosen to fill series, and some have never been made.", "series": ["Loss of NH3 from MCl5(NH3) as a neutral molecule, in the gas", "Loss of L from MoCl5L as a neutral molecule, in the gas"], "method": {"program": "The DFT code, in Gaussian basis sets, with all electrons and scalar relativity (X2C).", "structures": "Shapes, conformers and spins were searched with the learned potential OrbMol-v2. The lowest few of each spin were then relaxed in PBE0-D3(BJ), which also gave the harmonic vibrations. That used x2c-TZVPPall on C and H, and the energies' basis on other atoms.", "energies": "Single points on those structures, each with a search for lower electronic states, in x2c-TZVPPall (quadruple zeta from K on) with added diffuse functions, and with no counterpoise correction. Open shells are unrestricted, and so is a singlet where that lowers it. Each species has the spin that is lowest in ωB97M-V, which is the main method. ωB97M(2) is a double hybrid. Its second-order term can fail badly for a partly filled d shell, above all in the first row.", "CCSD(T)": "On restricted Hartree–Fock orbitals, in x2c-TZVPPall, plus MP2's change on going to x2c-QZVPPall with added diffuse functions. Hf to Hg instead have cc-pwCVTZ-PP and cc-pwCVQZ-PP, with core potentials. The valence is correlated, with any shells just under it, and the rest is frozen. It isn't extrapolated to a complete basis.", "thermal_terms": "An ideal gas at 1 bar, of rigid rotors with PBE0-D3(BJ)'s unscaled harmonic vibrations. The entropy of modes under about 100 cm⁻¹ is damped by Grimme's formula. Only one conformer counts, so entropies and free energies of floppy molecules are rough. All the methods share these terms, and the spin–orbit shift.", "charges_and_bond_orders": "Intrinsic charges and spin populations come from the DFT code's own form of intrinsic atomic orbitals, and bond orders are Wiberg–Mayer indices in similar orbitals.", "spin_orbit_coupling": "Its shift is that of self-consistent two-component PBE0, in a triple-zeta basis with spin–orbit core potentials on heavy atoms. A light degenerate radical has its first-order lowering instead, and a free F, Cl or Br atom has its hydride's shift plus that lowering (an atom's from the DFT code's built-in PBE atom)."}, "check_against_measurements": "On 25 measured binding enthalpies of neutral ligands (mostly CO on transition metals, and amines and ethers on group 13), ωB97M-V is off by a mean of 13 kJ/mol (12%), and misses the marks that were set beforehand. Its changes between like molecules are 52% off, and 23 of the 27 clear ones have the right sign. The other methods' mean errors are PBE0-D3(BJ) 14% (a miss), r²SCAN-D4 17% (a miss), ωB97M(2) 27% (a miss), CCSD(T) 9.9% on 18. CCSD(T)'s leaves out 2 cases with a free Cu atom or opposed spins, withheld by a rule made after this check showed that such values can be far off.", "check_of_the_search": "Of 139 random reactions that were searched again, with 2.5 times the effort and other random starts, 0 of 263 species and 2 of 32 saddles came out over 4 kJ/mol lower. The largest fall in a barrier was 41 kJ/mol (13%). The reaction enthalpies moved by a mean of 0.1 kJ/mol (0.04%). That leaves out 1 whose repeat hadn't ended.", "products_less_reactants": {"enthalpy_at_298_K_kJ_per_mol": {"ωB97M-V": 103.8, "PBE0-D3(BJ)": 102.5, "r²SCAN-D4": 100.5, "ωB97M(2)": 107.2, "CCSD(T)": 105.5}, "agreement": "The 5 values agree on its sign. They span 7 kJ/mol, or 7% of ωB97M-V's.", "its_parts_kJ_per_mol": {"ωB97M-V electronic energy": 114.3, "spin–orbit shift": -0.7, "PBE0-D3(BJ) zero-point energy": -12.9, "heating to 298 K": 3.1}, "PBE0-D3(BJ)_entropy_at_298_K_J_per_mol_K": 141, "ωB97M-V_Gibbs_energy_at_1_bar_kJ_per_mol": {"298 K": 62, "500 K": 32, "700 K": 3}, "D3(BJ)_dispersion's_part_of_PBE0's_value_kJ_per_mol": 14.6}, "the_broken_bond_in_PBE0-D3(BJ)": {"ligand": "NH3", "distances_Å": {"Mo–N": 2.288}, "bond_order": 0.38, "relaxed_force_constant_N_per_m": 114, "ligand's_intrinsic_charge_e": 0.23, "ligand's_Bader_charge_e": 0.16, "electronic_energy_to_part_the_unrelaxed_fragments_kJ_per_mol": 148, "their_relaxation_afterwards_kJ_per_mol": {"the rest": -34, "the ligand": -1}}, "ceilings_on_the_rate": {"method": "A rough ceiling, as no path was searched: the equilibrium constant, times the rate at which the two products would rejoin if every collision of hard spheres 5 Å across did so, and at most kT/h. A barrier to rejoining, a change of spin or the need to line up makes the real rate lower, perhaps by powers of ten. It's the forward rate alone, in the high-pressure limit, so a small molecule at a reactor's pressure can be far slower, and a surface far faster. The rates aren't checked against measurements, and an error of 10 kJ/mol changes one 8-fold at 300 °C. The methods share their entropies, whose error can be tenfold too, and isn't in the spread.", "200 °C": {"log10_of_the_rate_per_s": {"ωB97M-V": 6.0, "PBE0-D3(BJ)": 6.1, "r²SCAN-D4": 6.4, "ωB97M(2)": 5.6, "CCSD(T)": 5.8}, "spread_across_methods_in_powers_of_ten": 0.7, "in_ωB97M-V": {"set_by": "the products' parting", "ΔH_kJ_per_mol": 103, "log10_of_the_prefactor_of_exp(−ΔH/RT)_per_s": 17.4}}, "300 °C": {"log10_of_the_rate_per_s": {"ωB97M-V": 8.0, "PBE0-D3(BJ)": 8.1, "r²SCAN-D4": 8.3, "ωB97M(2)": 7.7, "CCSD(T)": 7.8}, "spread_across_methods_in_powers_of_ten": 0.6, "in_ωB97M-V": {"set_by": "the products' parting", "ΔH_kJ_per_mol": 102, "log10_of_the_prefactor_of_exp(−ΔH/RT)_per_s": 17.3}}, "400 °C": {"log10_of_the_rate_per_s": {"ωB97M-V": 9.4, "PBE0-D3(BJ)": 9.5, "r²SCAN-D4": 9.6, "ωB97M(2)": 9.1, "CCSD(T)": 9.2}, "spread_across_methods_in_powers_of_ten": 0.5, "in_ωB97M-V": {"set_by": "the products' parting", "ΔH_kJ_per_mol": 101, "log10_of_the_prefactor_of_exp(−ΔH/RT)_per_s": 17.2}}}, "species": [{"species": "MoCl5(NH3)", "name": "amminepentachloromolybdenum", "formula": "H3Cl5MoN", "spin": "doublet", "⟨S²⟩_in_ωB97M-V": 0.758, "starts_relaxed": {"by the learned potential": 32, "by DFT, until clearly higher": 1}, "in_PBE0-D3(BJ)": {"bonds_to_the_centre": [{"ligand": "Cl", "count": 4, "distances_Å": {"Mo–Cl": 2.304}, "bond_order": 0.86, "relaxed_force_constant_N_per_m": 190, "ligand's_intrinsic_charge_e": -0.33}, {"ligand": "Cl", "count": 1, "distances_Å": {"Mo–Cl": 2.211}, "bond_order": 1.08, "relaxed_force_constant_N_per_m": 273, "ligand's_intrinsic_charge_e": -0.17}, {"ligand": "NH3", "count": 1, "distances_Å": {"Mo–N": 2.288}, "bond_order": 0.38, "relaxed_force_constant_N_per_m": 114, "ligand's_intrinsic_charge_e": 0.23}], "angles_degrees": {"Cl–Mo–Cl": [87, 90, 98, 99, 101, 161], "Cl–Mo–N": [79, 81, 82, 177]}, "centre's_charge_e": {"intrinsic": 1.24, "Bader": 2.16}, "centre's_intrinsic_spin_population": 0.92, "dipole_moment_D": 3.23, "highest_filled_level_eV": -7.36, "orbital_gap_eV": 2.54, "zero_point_energy_kJ_per_mol": 121.2, "entropy_at_298_K_J_per_mol_K": 452, "strongest_harmonic_infrared_bands_[cm⁻¹,km/mol]": [[378, 325], [433, 134], [706, 26], [1230, 191], [3623, 54]], "atoms_Å": "Mo 0.000 0.000 0.000; Cl -1.649 -1.551 -0.431; Cl -0.076 -0.551 2.233; Cl 1.775 -1.199 -0.550; Cl 1.038 1.984 0.544; Cl -0.536 0.965 -2.022; N -1.828 1.194 0.683; H -2.240 1.693 -0.097; H -1.547 1.860 1.393; H -2.516 0.561 1.073"}}, {"species": "MoCl5", "name": "molybdenum pentachloride", "formula": "Cl5Mo", "spin": "doublet", "⟨S²⟩_in_ωB97M-V": 0.757, "starts_relaxed": {"by the learned potential": 16, "by DFT, until clearly higher": 6}, "in_PBE0-D3(BJ)": {"bonds_to_the_centre": [{"ligand": "Cl", "count": 2, "distances_Å": {"Mo–Cl": 2.229}, "bond_order": 1.02, "relaxed_force_constant_N_per_m": 234, "ligand's_intrinsic_charge_e": -0.21}, {"ligand": "Cl", "count": 2, "distances_Å": {"Mo–Cl": 2.291}, "bond_order": 0.89, "relaxed_force_constant_N_per_m": 210, "ligand's_intrinsic_charge_e": -0.31}, {"ligand": "Cl", "count": 1, "distances_Å": {"Mo–Cl": 2.205}, "bond_order": 1.07, "relaxed_force_constant_N_per_m": 226, "ligand's_intrinsic_charge_e": -0.17}], "angles_degrees": {"Cl–Mo–Cl": [89, 93, 119, 121, 174]}, "centre's_charge_e": {"intrinsic": 1.2, "Bader": 2.09}, "centre's_intrinsic_spin_population": 0.89, "dipole_moment_D": 0.82, "highest_filled_level_eV": -7.73, "orbital_gap_eV": 2.44, "zero_point_energy_kJ_per_mol": 17.7, "entropy_at_298_K_J_per_mol_K": 401, "strongest_harmonic_infrared_bands_[cm⁻¹,km/mol]": [[151, 13], [180, 4], [396, 198], [429, 148], [452, 115]], "atoms_Å": "Mo 0.000 0.000 0.000; Cl -1.721 0.029 -1.417; Cl -1.262 -1.284 1.418; Cl 0.102 1.559 1.590; Cl 1.571 -1.539 -0.168; Cl 1.106 1.438 -1.401"}}, {"species": "NH3", "name": "ammonia", "formula": "H3N", "smiles": "N", "spin": "singlet"}], "run_times": ["search over shapes, conformers and spins, with the learned potential OrbMol-v2, 3 runs (4 to 10 atoms): 11 to 35 s each on 4 vCPUs (AMD EPYC).", "PBE0-D3(BJ) relaxations and vibrations, in the DFT code (10 atoms): 546 s on 8 vCPUs (AMD EPYC).", "single points in four functionals, with PBE0's charges and bond orders, in the DFT code (10 atoms): 143 s on 8 vCPUs (AMD EPYC).", "PBE0-D3(BJ) relaxations and vibrations, in the DFT code, 2 runs (4 to 6 atoms): 7 to 1,957 s each on 4 vCPUs (AMD EPYC).", "single points in four functionals, with PBE0's charges and bond orders, in the DFT code, 2 runs (4 to 6 atoms): 15 to 144 s each on 4 vCPUs (AMD EPYC).", "PBE0 single points without and with spin–orbit coupling, in the DFT code, 3 runs (4 to 10 atoms): 3 to 134 s each on 4 vCPUs (AMD EPYC).", "CCSD(T) in a triple-zeta basis, and MP2 in a quadruple-zeta one, in the DFT code, in which at least one calculation stopped for want of memory (10 atoms): 463 s on 16 vCPUs (AMD EPYC).", "CCSD(T) in a triple-zeta basis, and MP2 in a quadruple-zeta one, in the DFT code (10 atoms): 1,175 s on 32 vCPUs (AMD EPYC).", "CCSD(T) in a triple-zeta basis, and MP2 in a quadruple-zeta one, in the DFT code (6 atoms): 484 s on 16 vCPUs (AMD EPYC).", "CCSD(T) in a triple-zeta basis, and MP2 in a quadruple-zeta one, in the DFT code (4 atoms): 3 s on 4 vCPUs (AMD EPYC).", "PBE0-D3(BJ) single points of the two unrelaxed fragments, in the DFT code (6 atoms): 22 s on 4 vCPUs (AMD EPYC)."]}